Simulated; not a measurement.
{"formula": "La2Mg15Al2", "space_group": "R-3m", "property": "electric field gradients and quadrupole couplings", "method": {"name": "r²SCAN", "program": "dft", "known_error": "In our tests on 74 crystals, 83 quadrupole couplings of various elements lay typically 10% from the measured ones, and within 25% four times in five, though small ones can be far off."}, "notes": ["The gradients are for atoms at rest. Vzz is the tensor's principal value of largest size. A coupling is the size of eQVzz/h, for the isotope's tabulated quadrupole moment Q (Stone, IAEA, INDC(NDS)-0833, 2021). A site's number counts its element's sites in the structure's order."], "caution": "Some of these results are doubtful; see the notes after them.", "values": {"sites": {"La": {"Vzz_1e21_V_per_m2": 0.55, "asymmetry": 0.0, "isotope": "139La", "quadrupole_coupling_size_MHz": 2.74, "highest_NQR_line_MHz": 0.586}, "Mg1": {"Vzz_1e21_V_per_m2": 0.76, "asymmetry": 0.64, "isotope": "25Mg", "quadrupole_coupling_size_MHz": 3.67, "highest_NQR_line_MHz": 1.03}, "Mg2": {"Vzz_1e21_V_per_m2": 1.06, "asymmetry": 0.67, "isotope": "25Mg", "quadrupole_coupling_size_MHz": 5.09, "highest_NQR_line_MHz": 1.42}, "Mg3": {"Vzz_1e21_V_per_m2": 0.69, "asymmetry": 0.88, "isotope": "25Mg", "quadrupole_coupling_size_MHz": 3.31, "highest_NQR_line_MHz": 0.891}, "Al": {"Vzz_1e21_V_per_m2": -1.25, "asymmetry": 0.0, "Vzz_axis": "along c (towards a neighbouring Al)", "isotope": "27Al", "quadrupole_coupling_size_MHz": 4.45, "highest_NQR_line_MHz": 1.33}}}, "structure": {"cell": {"a": 10.201, "c": 15.06}, "sites": [["La", "6c", 0, 0, 0.3233], ["Mg", "9d", 0.5, 0, 0.5], ["Mg", "18f", 0.2974, 0, 0], ["Mg", "18h", 0.1646, 0.8354, 0.4872], ["Al", "6c", 0, 0, 0.0925]], "relaxed_in": "r²SCAN", "starting_structure": "a calculated one from the Alexandria database"}, "ground_state": {"method": "r²SCAN", "program": "dft", "energy_above_hull_meV_per_atom": 43, "magnetic_order": "none"}, "notes_on_the_results": {"notes": ["By Löwdin's projections, Al's p orbital along the axis of Vzz holds 0.97 electrons, and the two across it 1.15 each on average. These counts move charge from anions to cations, so they compare only between sites with like neighbours, and to about 0.03 electron. In our tests an imbalance of under 0.2 electron followed the gradient poorly.", "At La, Mg1, Mg2 and Mg3, a coarser mesh of k-points may change the gradient by up to a quarter, or by 0.04 × 10²¹ V/m² where it is small.", "Where the asymmetry is near 1, Vzz's sign and axis say little."]}, "run_times": {"this_property": ["r²SCAN single point with electric field gradients, 2 runs (19 atoms): 7 s (200 k-points) and 23 s (500 k-points) on 16 vCPUs.", "r²SCAN single point (19 atoms, 200 k-points): 12 s on 16 vCPUs (AMD EPYC).", "Together these used 11 vCPU-minutes."]}}